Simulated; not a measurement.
{"formula": "Sr2MnTaO6", "space_group": "P2_1/c", "property": "magnetic ground state among collinear orders", "method": {"name": "r²SCAN+U (U = 1.7 eV on Mn)", "program": "dft", "known_error": "On oxides and halides with a U in our tests, it told rightly whether a magnet has a net moment or is an antiferromagnet in 158 of 184, missed measured ordered moments by 0.3 μB on average, and gave an order to 10 of 11 that really have none. Its competing phases and elements may have used any of our builds. Put on one zero, their energies agreed within 0.13 meV per atom in nine of ten, but about one magnetic run in fifty ended in another state."}, "notes": ["The moments are spins alone, and a site's is that within a sphere whose radius is about 0.4 of its atom's shortest bond.", "A label such as O3 counts that element's sites, in the structure's order.", "The values with spin–orbit coupling rest on a further run, with no atom moved and the spins started along c. All the others leave it out.", "In our tests on oxides, the gap in r²SCAN with a U missed measured ones by 0.5 eV on average, and was about as often too wide as too narrow."], "caution": "Some of these results are doubtful; see the notes after them.", "values": {"magnetic_order": "antiferromagnetic", "kind_of_order_is_decided_in_this_method": true, "net_moment_μB_per_formula_unit": 0.0, "site_moments_μB": {"Mn": [3.31, -3.31], "O3": [0.05, -0.05]}, "with_spin_orbit": {"sizes_of_spin_moments_μB": {"Mn": 3.3}}, "without_it_on_the_same_k_points": {"sizes_of_spin_moments_μB": {"Mn": 3.31}}, "list_of_orders": [{"order": "an order that has the ground state's share of opposed spins among its nearest pairs (spins opposed in all of the Mn–Mn pairs at 5.48 Å and half at 5.68 Å)", "energy_meV_per_magnetic_atom": -7.5}, {"order": "spins opposed in none of the Mn–Mn pairs at 5.48 Å and half at 5.68 Å", "energy_meV_per_magnetic_atom": -6.4}, {"order": "spins opposed in half of the Mn–Mn pairs at 5.48 Å and none at 5.68 Å", "energy_meV_per_magnetic_atom": -6.1}, {"order": "spins opposed in half of the Mn–Mn pairs at 5.48 Å and all at 5.68 Å", "energy_meV_per_magnetic_atom": -5.2}, {"order": "parallel spins", "energy_meV_per_magnetic_atom": 0}]}, "structure": {"cell": {"a": 5.489, "b": 5.479, "c": 9.956, "beta": 123.09}, "sites": [["Sr", "4e", 0.2446, 0.0113, 0.7494], ["Mn", "2a", 0, 0, 0], ["Ta", "2d", 0.5, 0, 0.5], ["O", "4e", 0.1999, 0.2286, 0.4789], ["O", "4e", 0.25, 0.7209, 0.4787], ["O", "4e", 0.3074, 0.0033, 0.2656]], "relaxed_in": "r²SCAN+U (U = 1.7 eV on Mn)", "starting_structure": "a calculated one from the Open Quantum Materials Database"}, "ground_state": {"method": "r²SCAN+U", "program": "dft", "energy_above_hull_meV_per_atom": 0}, "notes_on_the_results": {"notes": ["By their coarse meshes of k-points, the list's energies can be several meV off.", "Spins are opposed in all of the Mn–Mn pairs at 5.48 Å and in half at 5.68 Å. The spins form (110) layers 1.8 Å apart, two up and two down.", "This is the lowest state found from eight collinear starts and from another calculation's result. The list's distances and energies, per Mn, are from rougher runs with fewer k-points, on the structure relaxed from parallel spins. With the two compared states relaxed and with the full k-points, this state lies 11.6 meV per Mn below parallel spins. The list leaves out further states.", "The electrons with a U may settle in several states, and this is the lowest that a search found in this cell.", "The search for the ground state also went on from the structure and moments of another calculation of this crystal, which had ended lower than its usual starts, and whose times aren't counted here."]}}